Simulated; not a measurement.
{"what": "The passage of one CH₄ molecule from the gas through monolayer h-BN with a 16-atom hole (four rings, fused as in pyrene) whose 10 rim atoms each carry one H.", "series": ["Gases through monolayer h-BN with a 16-atom hole (four rings, fused as in pyrene) whose 10 rim atoms each carry one H (the gas changes)", "CH₄ through openings in monolayer h-BN (the opening changes)", "CH₄ through sheets with a 16-atom hole (four rings, fused as in pyrene) whose 10 rim atoms each carry one H (the sheet changes)"], "method": "Plane-wave PAW DFT in VASP 6.6.1, with Gaussian smearing of 0.01 eV, and a correction of the energy for the cell's dipole. Structures, and every value that names no other method, are from r²SCAN+rVV10 on Γ alone, at its own lattice constant. Structures, paths and vibrations are on quicker settings (450 eV, coarser grids and softer datasets), and the values under energies are single points at 500 eV. At each minimum and top the next lower total moment was tried too. So was the next higher, if the free guest and the empty sheet have that much, if moments were opposed, or if the gap for turning a spin was under 1.2 eV. Where a low-lying state had two or more unpaired electrons on separate atoms, one start with those opposed was tried as well. The values of HSE06+D3(BJ), rev-vdW-DF2, RPBE+D3(0) are single points at those structures, from r²SCAN+rVV10's lowest spin state and any of another total within 0.4 eV, and not their own minima or saddles. D3 is added by the library dftd3, with no three-body term. The periodic cell is neutral, with one guest, and the sheet free-standing, with no substrate or field. Spin is collinear, with no spin–orbit coupling. Energies are static, with no zero-point or thermal terms, except where they say so.", "search": "The learned potential PET-MAD-S 1.6 proposed the structures. It relaxed the gas from 36 random places and turns within the sheet, each at a fixed height and within 4.2 Å of the defect's middle, and from ten above it. From 1 of the lowest of those in which the gas and the sheet stayed whole, it pulled the gas out to both sides, which gave 1 whole way through. r²SCAN+rVV10 followed the lowest from end to end, by our own optimiser: each image was relaxed across the path, with a spring to its proposed place, and the saddles of any highest humps were then converged with no spring. A saddle's order was tested only in the gas's own vibrations. Minima were relaxed in r²SCAN+rVV10 with every atom free and the cell fixed. No way was tried on which the gas comes out in pieces or changes atoms with the sheet, and reactions weren't searched for, so a lower route or minimum may exist.", "lab_check": "This kind missed four of its five marks against measurements, in r²SCAN+rVV10, one of them only for want of two rates. The barriers out of bilayer silica's cage for Ar, Kr and Xe are 1% under, 11% over and 22% over those that we infer from release temperatures on Ru (Zhong et al., Adv. Funct. Mater. 29, 1806583), so their rise from Ar to Xe is 57% too steep. Ten wells on graphene are 19% deeper in all than values scaled from graphite's, and neon's twice as deep. Three wells' heights are within 4%. Of twelve measured limits on rates through perfect sheets, ten are met, and for two we have no rate. We found no measured barrier for a known vacancy, boundary or hole, so those are unchecked.", "known_errors": "The search can miss a lower path or minimum. Eight random cases were searched again, harder and from another seed: seven gave the same within 2 meV, and one a top 16% higher. In cells 1.8 times as large, three cases on graphene and h-BN had tops and wells within 7%. The other functionals are at the main one's lattice constant, so part of their spread is strain. In graphene and h-BN, RPBE gains about 0.8 eV for each Å by which the sheet's bonds lengthen in all, which can be most of a low barrier, and rev-vdW-DF2 a third of that. On the chalcogenides that turns the relaxations' noise into up to 0.01 eV, or all of helium's well. ", "definitions": "Energies count from the free, relaxed gas and the empty sheet, unless they say otherwise. The path runs from above the sheet to below it. A height is that of the gas's centre of mass over the sheet's middle plane, as that lies about the opening. A well is a minimum in which the gas is whole, and none of its atoms lies within 1.2 times their covalent radii's sum of one of the sheet's. A minimum that fails that test counts as bonded, but for a noble gas's. The energy that is simply called the well's is that of the lowest before the path's first hump, or where the faces are alike or, as here, a flat sheet buckles by under 0.3 Å, of any deeper one after its last, whose mirror image would come first. One within the opening is any between the first and last humps, and can lie outside the sheet. The contacts are the shortest, and the tightest for the atoms' covalent radii, and needn't be whole shells. An element's widening is the mean move, away from the gas and within the sheet's plane, of its atom that is nearest to the gas and any up to 0.3 Å further.", "empty_sheet": {"cell": "B56N56H10", "lattice_constant_A": 2.498, "faces_are_alike": false, "widest_straight_channel_radius_to_the_nuclei_A": 2.97, "buckling_A": 0.24, "cell_moment_muB": 0, "gap_between_the_cells_levels_at_Γ_eV": {"r²SCAN+rVV10": 5.06, "HSE06+D3(BJ)": 5.79}, "about": "This is the lowest form that was found from starts near the plain cut. One whose atoms have hopped to other sites could be lower.", "largest_move_as_the_opening_relaxed_A": 0.46}, "free_gas": {"bonds_A": ["C–H 1.090", "C–H 1.090", "C–H 1.090", "C–H 1.090"], "moment_muB": 0}, "outcome": "In r²SCAN+rVV10 the top lies under the free gas, so it's a barrier only to a molecule that has settled in a well. ", "energies": {"well_over_the_free_gas_eV": {"r²SCAN+rVV10": -0.181, "HSE06+D3(BJ)": -0.176, "rev-vdW-DF2": -0.161, "RPBE+D3(0)": -0.216}, "top_over_the_well_eV": {"r²SCAN+rVV10": 0.082, "HSE06+D3(BJ)": 0.077, "rev-vdW-DF2": 0.045, "RPBE+D3(0)": 0.046}}, "the_gas's_vibrations_per_cm": {"about": "Harmonic, with the sheet held still, and negative where imaginary. Those under about 100 are within the noise.", "free": [1318, 1319, 1320, 1554, 1557, 3023, 3142, 3143, 3145], "at_the_top": [-89, -45, -13, 57, 93, 1302, 1312, 1317, 1545, 1548, 3029, 3135, 3138, 3144], "along_the_path": -138}, "what_zero_point_energy_would_add_to_the_top_eV": 0.018, "well_before_the_top": {"height_A": -0.79, "from_the_axis_A": 0.85, "own_bonds_A": ["C–H 1.092", "C–H 1.091", "C–H 1.092", "C–H 1.090"], "closest_contacts_A": ["H to H 2.42", "H to H 2.43", "C to H 2.93", "H to H 2.53", "H to H 2.53", "H to H 2.54"], "bader_charge_e": 0.0, "largest_move_of_a_sheet_atom_A": 0.37, "cell_moment_muB": 0, "gap_between_the_cells_levels_at_Γ_eV": {"r²SCAN+rVV10": 5.05, "HSE06+D3(BJ)": 5.78}}, "path": {"about": "In r²SCAN+rVV10 on the quicker settings, with the smearing's entropy. Here energies count from the first image, in which the gas is already near the sheet, at about -0.04 eV from the free gas. The images include the saddles that were climbed. The others are only roughly relaxed, on springs, and can lie a few per cent over those. Of two humps that mirror each other only one was climbed.", "images_height_A": [3.74, 3.22, 2.69, 2.24, 2.02, 1.7, 1.36, 1.17, 0.98, 0.57, 0.08, -0.42, -0.84, -1.24, -1.61, -2.05, -2.04, -2.1, -2.1, -2.37, -2.78, -3.31, -3.84], "images_eV": [0.0, -0.03, -0.06, -0.07, -0.08, -0.09, -0.12, -0.12, -0.11, -0.11, -0.11, -0.13, -0.13, -0.12, -0.1, -0.06, -0.07, -0.07, -0.08, -0.06, -0.05, -0.02, 0.0], "saddles": [{"height_A": -2.05, "eV": -0.06}]}, "structures": {"about": "Cartesian positions in Å, from r²SCAN+rVV10, of the guest and then of 30 of the sheet's atoms about its way.", "cell": [[19.986, 0.0, 0.0], [-9.993, 17.309, 0.0], [0.0, 0.0, 14.0]], "empty": ["B -3.12 4.69 -0.12", "N -1.87 4.02 -0.13", "B 1.87 -3.99 0.07", "B -0.62 4.70 -0.08", "N 0.62 4.01 -0.06", "B 4.39 0.38 0.07", "B 3.15 2.53 0.04", "N 4.39 1.81 0.06", "B 1.87 4.68 -0.01", "N 3.13 3.95 0.02", "B -5.62 0.36 -0.08", "N -4.41 -0.39 -0.07", "N -5.62 1.81 -0.12", "B -3.12 -3.96 0.03", "N -1.86 -4.69 0.05", "B -4.38 -1.81 -0.02", "N -3.16 -2.55 0.01", "B -4.40 2.54 -0.15", "N -4.38 3.96 -0.14", "B -0.61 -3.99 0.06", "H -0.56 -2.80 0.08", "H -2.29 -2.05 0.00", "H -3.54 0.11 -0.08", "H -3.37 1.94 -0.19", "H -1.87 3.01 -0.14", "H 0.63 3.00 -0.07", "H 2.14 1.89 0.06", "H 3.33 -0.18 0.09", "H 3.55 -2.05 0.09", "H 1.82 -2.79 0.09"], "well_before_the_top": ["C -0.74 0.40 -0.75", "H -0.53 1.31 -1.33", "H -1.62 -0.09 -1.18", "H -0.94 0.66 0.29", "H 0.11 -0.26 -0.80", "B -3.12 4.69 0.00", "N -1.87 4.01 -0.02", "B 1.87 -3.99 0.02", "B -0.62 4.70 -0.04", "N 0.62 4.01 -0.06", "B 4.39 0.38 -0.12", "B 3.15 2.53 -0.11", "N 4.39 1.81 -0.11", "B 1.87 4.68 -0.07", "N 3.13 3.95 -0.08", "B -5.62 0.36 0.17", "N -4.42 -0.39 0.25", "N -5.62 1.81 0.12", "B -3.12 -3.96 0.16", "N -1.86 -4.69 0.12", "B -4.38 -1.81 0.22", "N -3.17 -2.55 0.24", "B -4.40 2.54 0.11", "N -4.38 3.96 0.04", "B -0.61 -3.99 0.11", "H -0.56 -2.80 0.14", "H -2.29 -2.05 0.28", "H -3.54 0.11 0.29", "H -3.37 1.94 0.15", "H -1.87 3.01 -0.02", "H 0.63 3.00 -0.05", "H 2.14 1.89 -0.13", "H 3.33 -0.18 -0.14", "H 3.55 -2.05 -0.08", "H 1.82 -2.79 0.04"]}, "run_times": ["r²SCAN+rVV10 relaxations of the perfect sheet's unit in VASP, at eight lattice constants (2 atoms): 412 s on 8 vCPUs (AMD EPYC).", "starting structures, relaxed by the learned potential PET-MAD-S 1.6, 2 runs (122 atoms): 122 to 554 s each on 4 vCPUs (AMD EPYC).", "r²SCAN+rVV10 relaxation in VASP, with any trials of other spin states, 10 runs (122 to 127 atoms): 520 to 11,182 s each on 16 vCPUs (AMD EPYC, Intel Xeon).", "r²SCAN+rVV10 relaxation in VASP, with any trials of other spin states (5 atoms): 128 s on 8 vCPUs (AMD EPYC).", "a search for resting places and paths, by the learned potential PET-MAD-S 1.6 (127 atoms): 1,778 s on 8 vCPUs (Intel Xeon).", "r²SCAN+rVV10 relaxation of one image across its path, in VASP, 23 runs (127 atoms): 364 to 1,375 s each on 16 vCPUs (AMD EPYC, Intel Xeon).", "r²SCAN+rVV10 search for a saddle in VASP, with the guest's vibrations and any trials of other spin states there (127 atoms): 3,715 s on 16 vCPUs (AMD EPYC).", "single points in VASP, with any trials of other spin states, by r²SCAN+rVV10, rev-vdW-DF2, RPBE+D3(0), 3 runs (122 to 127 atoms): 1,910 to 2,181 s each on 16 vCPUs (AMD EPYC, Intel Xeon).", "single points in VASP, with any trials of other spin states, by r²SCAN+rVV10, HSE06+D3(BJ), 3 runs (122 to 127 atoms): 1,133 to 1,648 s each on 32 vCPUs (AMD EPYC, Intel Xeon).", "single points in VASP, with any trials of other spin states, by r²SCAN+rVV10 (122 atoms): 487 s on 16 vCPUs (AMD EPYC).", "the guest's vibrations by finite differences, in r²SCAN+rVV10, in VASP (5 atoms): 1,529 s on 8 vCPUs (AMD EPYC).", "single points in VASP, with any trials of other spin states, by r²SCAN+rVV10, rev-vdW-DF2, RPBE+D3(0) (5 atoms): 320 s on 8 vCPUs (AMD EPYC).", "single points in VASP, with any trials of other spin states, by r²SCAN+rVV10, HSE06+D3(BJ) (5 atoms): 191 s on 8 vCPUs (AMD EPYC).", "single points in VASP, with any trials of other spin states, by r²SCAN+rVV10 (5 atoms): 59 s on 8 vCPUs (Intel Xeon)."]}